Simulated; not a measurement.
{"formula": "K3Cu3Th2S7", "space_group": "Cmcm", "property": "a calculation that gave no result", "of": "the paramagnet's gap, local moments and mass enhancement, from its d electrons' repulsion", "method": {"name": "DFT+DMFT, starting from the crystal as relaxed in r²SCAN", "program": "Quantum ESPRESSO 7.5", "settings": {"double_counting": "fixed", "kelvin": 600, "anion_u": true}, "in_general": "Dynamical mean-field theory solves open d shells' density–density repulsion by quantum Monte Carlo, without magnetic order, spin–orbit coupling or correlations between atoms. It starts from DFT, with a fixed U lowering anions' p levels. U is from linear response (±0.5 eV), and J 70% of the atom's. Gaps are mostly within 1 eV of measurement (Fe₂O₃'s is nearly doubled), γ within about threefold. Some Mott insulators stay metallic. Its bands are r²SCAN's, or PBEsol's if that loop fails, lets a d count run away or loses a high spin. In our tests its gaps on r²SCAN's and PBEsol's bands differed by up to about 0.8 eV, either way. On r²SCAN's its γ was lower in 9 of 10 metals, typically by 15%, and so further below measurement in 8. On r²SCAN's bands over a third of the high-spin oxides of Mn, Fe and Co didn't settle, and so got no values. On PBEsol's, the fluoride MnF₂'s gap is 2 to 4 eV too narrow. Quantum ESPRESSO gives the bands and U. TRIQS gives the orbitals and lattice sums, and w2dynamics the Monte Carlo, which TRIQS repeats. Our own scripts run the loop, fit the self-energy, and derive gaps, masses and γ.", "caveats": ["Its structure was published in Pbcn, which lies within 0.1 Å of Cmcm, the group used here."]}, "notes": ["Its times may leave out other runs that it had begun."], "structure": {"cell": {"a": 4.057, "b": 14.172, "c": 24.698}, "sites": [["K", "4c", 0, 0.0693, 0.25], ["K", "8f", 0, 0.454, 0.5618], ["Cu", "4c", 0, 0.3417, 0.25], ["Cu", "8f", 0, 0.2627, 0.0372], ["Th", "8f", 0, 0.1904, 0.6418], ["S", "4c", 0, 0.7496, 0.25], ["S", "8f", 0, 0.1427, 0.532], ["S", "8f", 0, 0.1819, 0.1196], ["S", "8f", 0, 0.4346, 0.1728]], "relaxed_in": "r²SCAN", "starting_structure": "a calculated one from the Materials Project"}, "notes_on_the_results": {"notes": ["In PBEsol without spin, the d shells of Cu1 and Cu2 have under 0.25 states in the nearest 1.5 eV of the filled bands or of the empty ones. That is this method's cut-off, so it finds no open shell to correlate. Quantum ESPRESSO has an in-house pseudopotential for Th. Th's empty 5f levels are left as plain bands, which may lie too low."]}, "run_times": {"this_calculation": ["Quantum ESPRESSO, PBEsol ground state with its orbital projections (30 atoms): 15 min on 16 vCPUs (Intel Xeon)."]}}